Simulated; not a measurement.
{"formula": "Fe2CoGa", "space_group": "F-43m", "property": "surface energy and work function", "of": {"face": "(1 1 1)", "terminations": ["Fe, with Ga at 0.83 Å beneath it as cut", "Fe, with Co at 0.83 Å beneath it as cut"]}, "method": {"name": "r²SCAN on a slab", "program": "dft", "known_error": "In our r²SCAN tests on four faces of Fe and Ni, work functions were 0.25 to 1.0 eV too low, and Fe's mean surface energy matched measurement; other magnets' are untested."}, "notes": ["The slab was started in the crystal's magnetic order, and no other was tried at the face.", "The surface stress is rough: in our test on one face of a metal, it went from 0.8 to 1.9 N/m with the mesh and the thickness.", "The moments are sizes, for each element's outermost atoms, however deep those lie. Each is within a sphere whose radius is about 0.4 of its atom's shortest bond, so a change in that bond at the face changes the value by that alone.", "The cut breaks 28.2 Fe–Co (2.48 to 2.86 Å), 28.2 Fe–Ga (2.48 to 2.86 Å), 21.1 Fe–Fe (2.48 Å) and 7.0 Co–Ga (2.48 Å) bonds per nm², for the two new faces together.", "The slab's two sides differ, so its energy and stress are their means, and any pair of numbers is in the order of the terminations.", "The slab is bare and stoichiometric. A learned potential (PET-OMat) chose its cut and starting positions, from which r²SCAN relaxed it, with its middle held. A reconstruction may have been missed, and no other thickness was tried.", "The remaining notes are on the crystal's structure and ground state.", "r²SCAN puts the magnetic metals Cr, Fe and Co too low in energy beside many of their compounds, so one that has been made can seem unstable, most of all where that element is among its competing phases.", "r²SCAN can give a metal moments that are too large, or that the real one lacks, and can choose the wrong order."], "values": {"mean_surface_energy_J_per_m2": 2.22, "work_function_eV": [3.94, 4.16], "mean_tensile_surface_stress_averaged_over_directions_N_per_m": 0.4, "outer_atoms_move_out_from_slab_middle_A": [{"Fe": -0.2}, {"Fe": -0.16}], "moment_within_spheres_of_topmost_atoms_μB": [{"Fe": 2.88, "Co": 1.54}, {"Fe": 3.02, "Co": 1.59}], "their_moment_within_spheres_in_the_crystal_μB": [{"Fe": 2.51, "Co": 1.54}, {"Fe": 2.79, "Co": 1.54}]}, "structure": {"cell": {"a": 5.728}, "sites": [["Fe", "4a", 0, 0, 0], ["Fe", "4c", 0.25, 0.25, 0.25], ["Co", "4b", 0.5, 0.5, 0.5], ["Ga", "4d", 0.75, 0.75, 0.75]], "relaxed_in": "r²SCAN", "starting_structure": "a calculated one from the Materials Project", "slab": {"atoms": 16, "thickness_A": 13.2, "surface_cell": {"a": 4.05, "b": 4.05, "gamma": 120.0}}}, "ground_state": {"method": "r²SCAN", "program": "dft", "energy_above_hull_meV_per_atom": 69, "magnetic_order": "ferromagnetic"}, "notes_on_the_results": {"notes": ["Another cut of this face gives 2.19 J/m², as the mean of its two sides."]}, "run_times": {"this_property": ["The learned potential PET-OMat, first guess at the structure, which DFT may not use (4 atoms): 8 s on 4 vCPUs (Intel Xeon).", "The learned potential PET-OMat, screening and relaxations of candidate slabs, 3 runs (at most 96 atoms): from 29 s (1 face) to 72 s (7 faces) on 16 vCPUs, summing to 2.2 min.", "r²SCAN relaxation in a fixed cell (24 atoms, 63 k-points, spin-polarised, cell with vacuum, 5 steps): 1.8 min on 16 vCPUs (Intel Xeon).", "r²SCAN single point (24 atoms, 140 k-points, spin-polarised, cell with vacuum): 3.0 min on 16 vCPUs (Intel Xeon).", "r²SCAN single point (4 atoms, 4,480 k-points, spin-polarised): 5.9 min on 4 vCPUs (AMD EPYC 7R43).", "r²SCAN single point (8 atoms, 2,240 k-points, spin-polarised): 7 s on one H100 GPU.", "r²SCAN relaxation in a fixed cell, 5 runs (spin-polarised, cell with vacuum): from 54 s (16 atoms, 81 k-points, 5 steps) to 7.0 min (32 atoms, 54 k-points, 6 steps) on 16 vCPUs, summing to 14 min.", "r²SCAN single point, 7 runs (spin-polarised): from 44 s (16 atoms, 196 k-points, cell with vacuum) to 6.4 min (32 atoms, 98 k-points, cell with vacuum) on 16 vCPUs, summing to 15 min.", "r²SCAN single point, 2 runs (4 atoms, spin-polarised): 3.2 min (3,920 k-points) and 3.7 min (4,508 k-points) on 4 vCPUs (Intel Xeon).", "Together these used 10 vCPU-hours and 7 s of an H100.", "These runs were for 6 cuts of its faces together."]}}